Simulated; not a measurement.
{"formula": "Ti8GeSi7", "space_group": "P-1", "property": "band gap", "method": {"name": "HSE06, without phonons or spin–orbit coupling", "program": "dft", "known_error": "In our tests HSE06 closed several narrow gaps, of up to 0.3 eV, and an optical one of 0.75 eV. A zero can also be false where the real crystal has a lower symmetry."}, "structure": {"cell": {"a": 8.227, "b": 8.233, "c": 8.837, "alpha": 110.16, "beta": 110.12, "gamma": 105.11}, "sites": [["Ti", "2i", 0.0361, 0.2114, 0.3754], ["Ti", "2i", 0.0871, 0.405, 0.1279], ["Ti", "2i", 0.1625, 0.8411, 0.3771], ["Ti", "2i", 0.2143, 0.0393, 0.1246], ["Ti", "2i", 0.2862, 0.4585, 0.872], ["Ti", "2i", 0.3359, 0.6592, 0.6243], ["Ti", "2i", 0.4129, 0.0894, 0.8751], ["Ti", "2i", 0.4608, 0.2888, 0.6227], ["Ge", "2i", 0.2594, 0.7118, 0.1248], ["Si", "2i", 0.0121, 0.4679, 0.625], ["Si", "2i", 0.0934, 0.1368, 0.8748], ["Si", "2i", 0.1565, 0.112, 0.625], ["Si", "2i", 0.2382, 0.7831, 0.8725], ["Si", "2i", 0.344, 0.3869, 0.3751], ["Si", "2i", 0.4068, 0.3622, 0.1249], ["Si", "2i", 0.49, 0.0353, 0.3773]], "relaxed_in": "r²SCAN", "starting_structure": "an ordered model of a disordered alloy, made by putting other elements into a structure from the Materials Project or the Crystallography Open Database and relaxing it with the learned potential PET-OMat"}, "values": {"band_gap_eV": 0.0}, "ground_state": {"method": "r²SCAN", "program": "dft", "energy_above_hull_meV_per_atom": 8, "band_gap_eV": 0.0, "magnetic_order": "none"}, "run_times": {"this_property": ["HSE06 single point with band energies (32 atoms, 36 k-points, bands at 16 k-points): 17 min on 32 vCPUs (Intel Xeon)."]}}